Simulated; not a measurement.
{"formula": "YGe3", "space_group": "Cmcm", "property": "lattice thermal conductivity", "of": {"temperature_K": 300}, "method": {"name": "the phonons' Boltzmann equation with three-phonon, four-phonon and isotope scattering but none by electrons, and wave-like tunnelling between branches, on forces from r²SCAN", "program": "The DFT code, phono3py 4.13 and FourPhonon 1.3, with our own scripts for the force constants", "known_error": "In our test on six metals, against the lattice's part in published calculations that have the electrons' scattering, three came within 15% and three were about 2 to 4 times too high, and four carbides and nitrides that we checked for their high values were 4 to 9 times too high."}, "notes": ["The conductivity is a mean over directions, for the perfect lattice as it is at 0 K, whether or not that survives to this temperature.", "The force constants were fitted to the forces in 140 randomly displaced supercells, without the long-range forces of Born charges, which need a gap.", "In r²SCAN the crystal has no gap, or one of under 0.1 eV. Heat that electrons carry, which is most of a good metal's, is left out, and so is their scattering of phonons. In our test, InAs, InSb and black phosphorus, whose calculated gaps are under 0.1 eV, came within 13% of their measured conductivities. Cu, TiC and θ-TaN came within 15% of the lattice's part in published calculations that have that scattering, but W was 4 times as high. Al was about 2 to 3.5 times as high as published even without it.", "The strongest bonds set the cubic forces' share, which says little of a loosely held atom.", "The carriers' medians are weighted by the heat that each mode carries, and that of the free path needn't be the product of the other two. These medians follow whichever modes still carry the heat, so more scattering can raise them.", "The carriers' speed along a direction is only its part that way, and the figures that name no direction are of the mean.", "Branches are counted from the lowest at each wavevector.", "The phonons' mesh has 1,350 wavevectors, and a listed mode's share of the heat is that of all its equivalent wavevectors together. The modes nearest Γ also stand for the longer waves that the mesh misses, so their shares, and those of the lowest frequencies, depend on the mesh. The four-phonon rates are sampled at random, so the lifetime and share of a mode that is scattered mostly that way can be far off.", "Tunnelling between branches is in the conductivity, and is left out of the shares of the heat and of the medians. Tunnelling isn't calculated again for any figure in grains, with one isotope or without four-phonon scattering.", "The grains' walls are taken to scatter every phonon.", "The heat capacity and the diffusivity too are the vibrations' alone.", "The supercells' electrons are smeared by 0.2 eV, which weakens any anomaly that comes from the Fermi surface.", "Wavevectors q are in the reciprocal axes of the conventional cell."], "values": {"conductivity_W_per_m_K": 2.0, "conductivity_by_axis_W_per_m_K": {"a": 1.8, "b": 1.2, "c": 2.9}, "isotopically_pure_conductivity_W_per_m_K": 2.0, "conductivity_in_100_nm_grains_W_per_m_K": 1.6, "lattice_thermal_diffusivity_mm2_per_s": 1.0, "isochoric_heat_capacity_MJ_per_m3_K": 1.92, "heat_carriers": {"median_free_path_nm": 4.3, "median_speed_km_per_s": 2.0, "median_lifetime_ps": 2.8, "percent_of_heat_capacity_that_carries_half_the_heat": 4.4}, "heat_carriers_along_the_best_direction": {"median_speed_km_per_s": 1.6, "median_lifetime_ps": 2.6, "percent_of_heat_capacity_that_carries_half_the_heat": 3.9}, "heat_carriers_along_the_worst_direction": {"median_speed_km_per_s": 2.7, "median_lifetime_ps": 26, "percent_of_heat_capacity_that_carries_half_the_heat": 0.03}, "frequency_below_which_heat_is_carried_cm-1": {"50%": 77, "90%": 157}, "percent_of_heat_by_frequency_cm-1": {"0 to 20": 6, "20 to 40": 27, "40 to 60": 7, "60 to 80": 13, "80 to 100": 16, "100 to 120": 9, "120 to 140": 6, "140 to 160": 7, "160 to 180": 5, "over 180": 5}, "percent_of_heat_by_branch": {"1": 21, "2": 15, "3": 17, "4": 5, "5": 3, "6": 4, "7 to 24": 35}, "modes_that_carry_the_most_heat": [{"branch": 3, "at": "q = (0, 1/3, 0)", "equivalent_wavevectors": 2, "frequency_cm-1": 25, "speed_km_per_s": 4.7, "lifetime_ps": 91, "percent_of_heat": 7.6}, {"branch": 1, "at": "q = (1/15, 0, 1/15)", "equivalent_wavevectors": 4, "frequency_cm-1": 21, "speed_km_per_s": 2.5, "lifetime_ps": 50, "percent_of_heat": 2.3}, {"branch": 1, "at": "q = (0, 0, 1/15)", "equivalent_wavevectors": 2, "frequency_cm-1": 18, "speed_km_per_s": 3.0, "lifetime_ps": 57, "percent_of_heat": 2.2}, {"branch": 3, "at": "q = (0, 0, 1/15)", "equivalent_wavevectors": 2, "frequency_cm-1": 29, "speed_km_per_s": 4.9, "lifetime_ps": 22, "percent_of_heat": 2.2}, {"branch": 1, "at": "q = (1/15, 1/3, 1/15)", "equivalent_wavevectors": 8, "frequency_cm-1": 25, "speed_km_per_s": 2.6, "lifetime_ps": 21, "percent_of_heat": 1.8}, {"branch": 1, "at": "q = (0, 1/3, 1/15)", "equivalent_wavevectors": 4, "frequency_cm-1": 24, "speed_km_per_s": 2.9, "lifetime_ps": 30, "percent_of_heat": 1.8}, {"branch": 2, "at": "q = (0, 1/3, 0)", "equivalent_wavevectors": 2, "frequency_cm-1": 16, "speed_km_per_s": 3.0, "lifetime_ps": 49, "percent_of_heat": 1.6}, {"branch": 3, "at": "q = (0, 1/3, 1/15)", "equivalent_wavevectors": 4, "frequency_cm-1": 37, "speed_km_per_s": 4.3, "lifetime_ps": 9.6, "percent_of_heat": 1.2}], "heat_capacity_weighted_anharmonic_linewidth_percent_of_frequency": 3.6, "that_linewidth_without_four_phonon_scattering_percent": 2.0, "cubic_forces_at_classical_thermal_displacements_percent_of_harmonic": 20, "four_phonon_percent_of_heat_carrying_phonons_scattering": 30, "tunnelling_percent_of_conductivity": 10}, "structure": {"cell": {"a": 4.022, "b": 21.1, "c": 3.899}, "sites": [["Y", "4c", 0, 0.0839, 0.25], ["Ge", "4c", 0, 0.4623, 0.25], ["Ge", "4c", 0, 0.6905, 0.25], ["Ge", "4c", 0, 0.8075, 0.25]], "relaxed_in": "r²SCAN", "starting_structure": "a calculated one from the Materials Project"}, "ground_state": {"method": "r²SCAN", "program": "dft", "energy_above_hull_meV_per_atom": 43, "magnetic_order": "none"}, "notes_on_the_results": {"notes": ["The conductivity would be 65% higher without four-phonon scattering, and 4% lower in the relaxation-time approximation. The rise without four-phonon scattering is more than those collisions' share suggests, partly since it rests on modes with little other scattering, which are sampled coarsely.", "Our own correction for the longest sound waves, which phono3py's mesh samples poorly, gives 9% of the conductivity.", "A separate calculation of its harmonic spectrum, by frozen waves, found no imaginary mode at its own wavevectors."]}, "run_times": {"this_property": ["Drawing of randomly displaced supercells: 1 s on 4 vCPUs (Intel Xeon).", "r²SCAN single point, 144 runs: from 16 s (24 atoms, 45 k-points) to 2.8 min (40 atoms, 4×4×4 k-mesh) on 16 vCPUs, summing to 2.5 h.", "phono3py and FourPhonon, phonon Boltzmann transport with three-phonon scattering and randomly sampled four-phonon processes, after a fit of force constants to given forces (8 atoms, 1,350 three-phonon q-points): 5.5 min on 16 vCPUs (AMD EPYC).", "Together these used 41 vCPU-hours."]}}